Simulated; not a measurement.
{"formula": "Cu2In2Te3S", "space_group": "C2", "property": "point defect", "of": {"defect": "S vacancy"}, "method": {"name": "DD-RSH-CAM supercell at one k-point, with the atoms held where r²SCAN+rVV10 left them after a search in PBEsol, and corrected for its size", "program": "VASP 6.6.1, with our DFT code for the band gap and the permittivities, and pydefect 0.10.1 for the correction", "known_error": "Seven anion vacancies' levels were 0.2 eV from measured ones on average."}, "notes": ["Those differ slightly, which adds to the error of any difference between the runs, and can by itself fail a check.", "The remaining notes are on the crystal's structure and ground state.", "r²SCAN+rVV10 puts Cu's and Ag's filled d levels too high, so such a compound's gap is typically 0.6 to 1.1 eV too narrow, and can close.", "With spin–orbit coupling a gap in r²SCAN+rVV10 is usually too narrow, so it needn't be nearer the real one than the gap without."], "caution": "Some of these results are doubtful; see the notes after them.", "structure": {"cell": {"a": 13.473, "b": 6.014, "c": 6.04, "beta": 116.6}, "sites": [["Cu", "4c", 0.1131, 0, 0.8351], ["In", "4c", 0.1203, 0.4564, 0.3844], ["Te", "2a", 0, 0.759, 0], ["Te", "4c", 0.2492, 0.7257, 0.7884], ["S", "2b", 0, 0.2036, 0.5]], "relaxed_in": "r²SCAN+rVV10", "starting_structure": "a calculated one from the Open Quantum Materials Database"}, "values": {"host_band_gap_eV": 1.24, "stable_charges": [0, -1], "transition_levels": [{"charges": "0/-1", "above_valence_band_eV": 1.09, "below_conduction_band_eV": 0.16}]}, "ground_state": {"method": "r²SCAN+rVV10", "program": "our DFT code", "energy_above_hull_meV_per_atom": 20, "magnetic_order": "none"}, "notes_on_the_results": {"notes": ["Charges from +2 to −2 were calculated, in a supercell of 48 atoms whose images lie 11.3 Å apart. There, at one mean-value k-point, away from Γ, VASP relaxed 13 defect structures with PBEsol, and then, with r²SCAN+rVV10, the best at each charge that the defect held. A relaxation stops, often at its first step in the second functional, once it is predicted to gain under 4 meV more in the first or 8 meV in the second, and that gain is counted. One that runs out of steps may have up to 50 meV left. The size correction (after Kumagai and Oba) uses a static permittivity of 12.5 to 13.7 by axis, from our DFT code's perturbation theory with r²SCAN. That functional gives this crystal a direct gap of only 0.45 eV, so the permittivity is a rough one, from a coarse k-mesh that avoids the points of high symmetry.", "VASP then ran DD-RSH-CAM on three of the defect's structures and on the perfect cell, with the atoms held. Those are the states that were stable in r²SCAN or might become so, and the hybrid hasn't tested any other charge. The valence-band top is the perfect cell's highest level, moved by r²SCAN's step from its k-point to the true top, and the gap of 1.2 eV is DD-RSH-CAM's by our DFT code. These values leave out spin–orbit coupling, which narrows the ground state's gap by 0.12 eV. DD-RSH-CAM's share of exact exchange falls from 100% at short range to 9% at long range, which is the inverse of the crystal's electronic permittivity, and is half way between at 0.4 Å. In our tests DD-RSH-CAM gives Cu₂O its measured gap, but makes those of CuCl, CuBr and CuI 0.5 to 0.8 eV too wide.", "As the Fermi level rises through the gap, the defect's charge goes from 0 to −1. (0/−1) lies 1.09 eV above the valence-band top and 0.16 eV below the conduction-band bottom. No positive state was found to be stable in the gap.", "Counting from the valence-band top, the study from r²SCAN+rVV10's energies, in HSE06's gap of 1.0 eV, has (0/−1) at 0.99 eV. That puts (0/−1) 0.00 eV below HSE06's conduction-band bottom.", "At a charge of 0, its 2 nearest Cu (at first 2.27 Å away) move by up to 0.6 Å outwards and 0.4 Å inwards, and its 2 nearest In (at first 2.54 Å away) move about 0.65 Å inwards. At a charge of −1, with one unpaired electron and 56% of the atoms' spin on two In and two Te, its 2 nearest Cu (at first 2.27 Å away) move by up to 0.6 Å outwards and 0.4 Å inwards, and its 2 nearest In (at first 2.54 Å away) move about 0.65 Å inwards."]}, "run_times": {"this_property": ["Our DFT code, r²SCAN DFPT permittivity and Born charges with their ground state (8 atoms, 200 k-points, further k-points of its own for the field's response): 7 s on one H100 GPU.", "Our DFT code, RPA@r²SCAN dielectric matrix at one q-point with its ground state (8 atoms, 4 k-points, 913 empty bands, 150 eV screening cutoff): 24 s on 16 vCPUs (AMD EPYC).", "Our DFT code, DD-RSH-CAM single point (8 atoms, 75 k-points): 2.3 min on 16 vCPUs (Intel Xeon).", "Our DFT code, DD-RSH-CAM's screened stand-in single point with band energies (8 atoms, 75 k-points, bands at 1 k-point): 2.1 min on 16 vCPUs (AMD EPYC).", "Our DFT code, r²SCAN single point, 2 runs (8 atoms): 14 s (50 k-points) and 20 s (200 k-points) on 4 vCPUs.", "Our DFT code, r²SCAN single point with band energies, 3 runs (8 atoms): from 10 s (5×5×5 k-mesh, bands at 4 k-points) to 40 s (96 k-points, bands at 194 k-points) on 4 vCPUs, summing to 67 s.", "Our DFT code, HSE06 single point with band energies (8 atoms, 75 k-points, bands at 1 k-point): 2.0 min on 16 vCPUs (Intel Xeon).", "Our DFT code, HSE06 single point (8 atoms, 75 k-points): 62 s on 16 vCPUs (AMD EPYC).", "Our DFT code, r²SCAN DFPT permittivity and Born charges with their ground state (8 atoms, 48 k-points): 6.6 min on 4 vCPUs (AMD EPYC 9R45).", "Our DFT code, r²SCAN DFPT Γ-point phonons with their ground state (8 atoms, 48 k-points): 29 min on 4 vCPUs (AMD EPYC 9R45).", "pydefect, finite-size charge corrections, 13 runs: 1 to 3 s each on 4 vCPUs (AMD EPYC), summing to 27 s.", "Its runs, timed or not, include those on the perfect crystal, and the semilocal search for the defect's structures."]}}